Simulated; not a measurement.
{"formula": "SrPdO3", "space_group": "R-3c", "property": "electric field gradients and quadrupole couplings", "method": {"name": "r²SCAN", "program": "dft", "known_error": "In our tests on 74 crystals, 83 quadrupole couplings of various elements lay typically 10% from the measured ones, and within 25% four times in five, though small ones can be far off."}, "notes": ["The gradients are for atoms at rest. Vzz is the tensor's principal value of largest size. A coupling is the size of eQVzz/h, for the isotope's tabulated quadrupole moment Q (Stone, IAEA, INDC(NDS)-0833, 2021)."], "caution": "The crystal's structure or ground state is in some doubt; see the notes after the results.", "structure": {"cell": {"a": 5.69, "c": 13.19}, "sites": [["Sr", "6a", 0, 0, 0.25], ["Pd", "6b", 0, 0, 0], ["O", "18e", 0.4249, 0, 0.25]], "relaxed_in": "r²SCAN", "starting_structure": "a calculated one from the Open Quantum Materials Database"}, "values": {"sites": {"Sr": {"Vzz_1e21_V_per_m2": 4.58, "asymmetry": 0.0, "isotope": "87Sr", "quadrupole_coupling_size_MHz": 33.8, "highest_NQR_line_MHz": 5.63}, "Pd": {"Vzz_1e21_V_per_m2": null}, "O": {"Vzz_1e21_V_per_m2": 17.6, "asymmetry": 0.4, "Vzz_axis": "at 12° to its shortest bond (to Pd)", "isotope": "17O", "quadrupole_coupling_size_MHz": 10.9, "highest_NQR_line_MHz": 3.18}}}, "ground_state": {"method": "r²SCAN", "program": "dft", "energy_above_hull_meV_per_atom": 55, "magnetic_order": "none"}, "notes_on_the_results": {"notes": ["In 10²¹ V/m², Vzz comes out as −3.93 (asymmetry 0.00) at Pd. That isn't given as a value, since it's what is left of large parts that cancel, on which our codes have disagreed.", "By Löwdin's projections, O's p orbital along the axis of Vzz holds 1.36 electrons, and the two across it 1.76 each on average. These counts move charge from anions to cations, so they compare only between sites with like neighbours, and to about 0.03 electron. In our tests such counts followed large changes of a gradient, but not always those of about 10%.", "The remaining notes are on the crystal's structure and ground state.", "Another structure of this formula, one from OQMD in space group C222_1, lies 46 meV per atom below the crystal.", "In r²SCAN, a gap as narrow as this crystal's is often half the real one, or less."]}, "run_times": {"this_property": ["r²SCAN single point with electric field gradients (10 atoms, 7×7×7 k-mesh): 11 s on 4 vCPUs (Intel Xeon).", "r²SCAN single point (10 atoms, 7×7×7 k-mesh): 15 s on 4 vCPUs (Intel Xeon).", "Together these used 1.7 vCPU-minutes."]}}